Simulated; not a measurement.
{"formula": "Ti4CoIr", "space_group": "P4/mmm", "property": "magnetic ground state among collinear orders", "method": {"name": "r²SCAN", "program": "dft", "known_error": "On metals of V to Ni other than oxides and halides in our tests, it told rightly whether a magnet has a net moment or is an antiferromagnet in 82 of 96, made strong magnets' net moments 14% too large on average, and gave moments to 13 of 22 that have no magnetic order. Its competing phases and elements may have used any of our builds. Put on one zero, their energies agreed within 0.13 meV per atom in nine of ten, but about one magnetic run in fifty ended in another state."}, "notes": ["The moments are spins alone, and a site's is that within a sphere whose radius is about 0.4 of its atom's shortest bond.", "A label such as Ti2 counts that element's sites, in the structure's order.", "The values with spin–orbit coupling rest on a further run, with no atom moved and the spins started along c. All the others leave it out.", "r²SCAN puts the magnetic metals Cr, Fe and Co too low in energy beside many of their compounds, so one that has been made can seem unstable, most of all where that element is among its competing phases.", "Plain r²SCAN's moments in the antiferromagnetic metals that we tested were about right where the measured ones are large, but 1 to 2 μB too high where those are about 2 μB or less. Plain r²SCAN also gives moments, small or large, to many metals that have no magnetic order."], "caution": "Some of these results are doubtful; see the notes after them.", "structure": {"cell": {"a": 3.033, "c": 9.688}, "sites": [["Ti", "2g", 0, 0, 0.335], ["Ti", "2h", 0.5, 0.5, 0.1526], ["Co", "1a", 0, 0, 0], ["Ir", "1d", 0.5, 0.5, 0.5]], "relaxed_in": "r²SCAN", "starting_structure": "a calculated one from the Open Quantum Materials Database"}, "values": {"magnetic_order": "antiferromagnetic", "kind_of_order_is_decided_in_this_method": false, "net_moment_μB_per_formula_unit": 0.0, "site_moments_μB": {"Ti2": [0.18, -0.18], "Co": [1.25, -1.25]}, "with_spin_orbit": {"sizes_of_spin_moments_μB": {"Ti": {"from": 0.03, "to": 0.19}, "Co": 1.24}}, "without_it_on_the_same_k_points": {"sizes_of_spin_moments_μB": {"Ti": {"from": 0.03, "to": 0.19}, "Co": 1.24}}, "list_of_orders": [{"order": "parallel spins", "energy_meV_per_magnetic_atom": 0}, {"order": "the ground state's order (spins opposed in none of the Co–Co pairs at 3.03 Å and all at 9.69 Å)", "energy_meV_per_magnetic_atom": 2.2}, {"order": "spins opposed in half of the Co–Co pairs at 3.03 Å and all at 9.69 Å", "energy_meV_per_magnetic_atom": 62}, {"order": "spins opposed in 1/4 of the Co–Co pairs at 3.03 Å and none at 9.69 Å", "energy_meV_per_magnetic_atom": 64}, {"order": "spins opposed in all of the Co–Co pairs at 3.03 Å and all at 9.69 Å", "energy_meV_per_magnetic_atom": 114}]}, "ground_state": {"method": "r²SCAN", "program": "dft", "energy_above_hull_meV_per_atom": 35}, "notes_on_the_results": {"notes": ["By their coarse meshes of k-points, the list's energies can be several meV off.", "The magnetic order is undecided, since the lowest states are too close to rank with confidence. One of them has a net moment of 0.5 μB per formula unit, and the values are for another. Spins are parallel out to 9.59 Å, and opposed in all of the Co–Co pairs at 9.69 Å and in all at 10.15 Å. The spins form alternating (001) layers, 9.7 Å apart.", "This is the lowest state found from nine collinear starts. The list's distances and energies, per Co, are from rougher runs with fewer k-points, on the structure relaxed from parallel spins. With the full k-points, and relaxed only where that promised a gain, this state lies 0.4 meV per Co below parallel spins. Relaxing this order promised next to no gain, so its structure is the one to which the parallel start relaxed. The list leaves out further states, from +68 up."]}}